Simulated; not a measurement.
{"formula": "TbHoO2(CN2)", "space_group": "P3m1", "property": "effective masses", "method": {"name": "r²SCAN without spin–orbit coupling or phonons, as the bare bands' conductivity masses, averaged over each edge's carriers at 300 K", "program": "Our DFT code and BoltzTraP2 26.3.1", "known_error": "We have no test with 4f electrons in the core, and in our tests against HSE06 with spin–orbit coupling, r²SCAN's mean masses were 8% off for the electrons of 12 semiconductors and 13% off for the holes of nine, which were mostly too light."}, "notes": ["A carrier's mass is the harmonic mean over directions.", "The distance to the next band is the least at one k-point, among the states within 0.1 eV of the edge.", "Real 4f levels, which are left out, can lie within the gap, and then take the place of a band edge.", "The remaining notes are on the crystal's structure and ground state.", "Tb and Ho are calculated as trivalent, with their 4f electrons held in the core, so those moments and levels are left out. Their PAW files are pslibrary's, regenerated with an added f projector that was set by agreement with VASP.", "Tb's filled 4f level can really lie above the anions' bands, and narrow the gap greatly.", "The gap in r²SCAN is usually too narrow, unless a real 4f level lies inside it."], "values": {"electron_mass_mₑ": 0.74, "electron_masses_by_direction_mₑ": {"in the ab plane": 0.61, "along c": 1.3}, "electron_density_of_states_mass_mₑ": 0.75, "effective_density_of_conduction_states_at_300_K_per_cm3": 1.6e+19, "conduction_bottom_at": "Γ", "distance_to_the_next_conduction_band_eV": 1.17, "hole_mass_mₑ": 2.9, "hole_masses_by_direction_mₑ": {"in the ab plane": 2.8, "along c": 3.3}, "hole_density_of_states_mass_mₑ": 7.7, "effective_density_of_valence_states_at_300_K_per_cm3": 5.4e+20, "valence_top_at": "Γ", "distance_to_the_next_valence_band_eV": 0.0}, "structure": {"cell": {"a": 3.707, "c": 8.156}, "sites": [["Tb", "1a", 0, 0, 0], ["Ho", "1b", "1/3", "2/3", 0.3543], ["C", "1c", "2/3", "1/3", 0.6759], ["O", "1a", 0, 0, 0.2822], ["O", "1b", "1/3", "2/3", 0.077], ["N", "1c", "2/3", "1/3", 0.5255], ["N", "1c", "2/3", "1/3", 0.8264]], "relaxed_in": "r²SCAN", "starting_structure": "a calculated one from the Open Quantum Materials Database"}, "ground_state": {"method": "r²SCAN", "program": "our DFT code", "energy_above_hull_meV_per_atom": 1, "magnetic_order_without_4f_moments": "none"}, "run_times": {"this_property": ["Our DFT code, r²SCAN single point with band energies, 6 runs (7 atoms, 108 k-points): from 3 s (bands at 1 k-point) to 9 s (bands at 320 k-points) on 4 vCPUs (AMD EPYC), summing to 43 s.", "BoltzTraP2, band interpolation and Boltzmann transport (7 atoms, 3 bands, 569 irreducible k-points): 8 s on 4 vCPUs (AMD EPYC).", "Together these used 3.4 vCPU-minutes."]}}